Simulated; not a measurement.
{"material": "MgGa2", "space_group": "Pbam (55)", "method": "Plane-wave PAW DFT in our DFT code, on a perfect, fully ordered crystal, which may really be disordered, or stable only at another pressure or temperature. The main method, r²SCAN, relaxed it at 0 K within its space group, and searched its primitive cell for a lower electronic or magnetic state. Its Fermi surface is in r²SCAN, PBEsol, LAK (the meta-GGA of Lebeda, Aschebrock and Kümmel), HSE06 and r²SCAN with spin–orbit coupling, all from that structure and any moments, with no further search. Spin–orbit coupling is left out unless it's named. The interpolated bands were cut into sheets at a row of energies, for a thermal mean at 295 K, and Chambers's formula was summed over the electrons' semiclassical orbits on them, without magnetic breakdown. Except in any section on phonons, the scattering isn't calculated. Every state is assumed to have either the same mean free path λ or the same relaxation time, whose size then cancels from the weak-field Hall coefficient. In r²SCAN, PBEsol, LAK, HSE06 and r²SCAN with spin–orbit coupling the sheets are the program's coarser ones, since the run with the usual ones failed. The Hall tensors for assumed scattering in r²SCAN, PBEsol, LAK, HSE06 and r²SCAN with spin–orbit coupling, at 295 K, and any bands' parts of them, come instead from further runs, in which our own code summed the weak-field limit of Chambers's formula over the sheets' triangles, with no orbits. Those sheets were cut at the usual accuracy, though in r²SCAN, PBEsol, LAK, HSE06 and r²SCAN with spin–orbit coupling without the program's optional refinement.", "definitions": "The Hall tensor R is that of E = (R B) × J, and is negative for electrons. Its mean is a third of its trace. The Hall density is 1/|eR|, from that mean, and counts the carriers only for a single round pocket. ρλ is the resistivity times an equal path, and its mean is that of the mean conductivity. The Hall mobility is the size of the mean R over the mean resistivity, so in an anisotropic metal it mixes directions. It's left out where the anisotropy is extreme, or puts it above the mobility for every choice of axes. The ballistic conductance is per area of the named plane. x lies along a, y in the plane of a and b, and z at right angles to both.", "tests": "Our tests, as shares of a Hall tensor's largest component (or of 0.5e-10 m³/C, if that is more), for assumed scattering: in the main method, finer meshes and sheets moved about 4,000 metals' tensors at 0 K by a median 0.3%, about one in 100 by over 10%, and the worst by 56%. Our own sum over the triangles stands in for the orbits where the usual sheets failed, where ρλ differs over tenfold between directions, or where the tensors at 0 and 295 K lie very far apart. In PBEsol, VASP with BoltzTraP2 repeated 131 cells of up to 8 atoms within a median 2.5% for equal paths and 5% for equal times, though a tenth were over about 20% off, and the worst 73%. The finer settings moved the mean transverse magnetoresistance at 100 T nm by a median 0.3% of itself and up to 20%, where it's over 0.001%. HSE06's k-mesh is twice as coarse as the others', and neither it nor the phonons' meshes were tested.", "lab_check": "Our Hall coefficients missed their lab check, which was fixed beforehand for equal paths. In 15 nonmagnetic compounds at room temperature, two of them silicides and none an aluminide, the main method's differed from the measured ones by a median 59%, with one sign wrong, and 5 of 14 elements' signs were wrong too. For equal times the compounds' differed by 57%, with no sign wrong. With the phonons' own scattering they differed by 39%, with no sign wrong, in the 14 that gave a value. Most of the measurements are of films or were read off figures, and three doubtful ones were left out. Other studies of three of our worst misses, which we looked for only afterwards, differ from those used by up to tenfold and lie nearer to ours, so these figures may overstate our errors up to twofold.", "series": ["The Ga–Mg system: Hall coefficients"], "doubts": ["Some of these results are doubtful; see the notes after them."], "with_the_phonons'_scattering": "Its phonons weren't calculated, so its stability is unchecked too.", "Hall_coefficient_at_295_K_for_assumed_scattering_1e-10_m3_C": {"r²SCAN": {"equal_mean_free_paths": {"field along a": 0.998, "field along b": -0.999, "field along c": 9.15, "mean": 3.05}, "equal_relaxation_times": {"field along a": 1.46, "field along b": -0.1, "field along c": 8.34, "mean": 3.23}}, "PBEsol": {"equal_mean_free_paths": {"field along a": 1.36, "field along b": -1.18, "field along c": 8.0, "mean": 2.73}, "equal_relaxation_times": {"field along a": 1.6, "field along b": -1.07, "field along c": 5.84, "mean": 2.12}}, "LAK": {"equal_mean_free_paths": {"field along a": 0.603, "field along b": -1.02, "field along c": 8.38, "mean": 2.65}, "equal_relaxation_times": {"field along a": 1.34, "field along b": 0.012, "field along c": 7.94, "mean": 3.1}}, "HSE06": {"equal_mean_free_paths": {"field along a": 0.505, "field along b": -1.38, "field along c": 8.38, "mean": 2.5}, "equal_relaxation_times": {"field along a": 1.05, "field along b": -0.183, "field along c": 7.24, "mean": 2.7}}, "r²SCAN with spin–orbit coupling": {"equal_mean_free_paths": {"field along a": 0.972, "field along b": -0.985, "field along c": 9.11, "mean": 3.03}, "equal_relaxation_times": {"field along a": 1.4, "field along b": -0.133, "field along c": 8.31, "mean": 3.19}}}, "its_mean_for_equal_paths": {"sign": "All 5 methods with a value have it positive, though they share that assumption.", "range_across_methods_1e-10_m3_C": 0.55, "as_percent_of_their_mean_size": 20.0}, "from_that_mean": {"r²SCAN": {"sign": "as of holes", "Hall_density_1e22_per_cm3": 2.05, "Hall_density_per_atom": 0.378, "Hall_mobility_for_each_nm_of_path_cm2_V_s": 1.69}, "PBEsol": {"sign": "as of holes", "Hall_density_1e22_per_cm3": 2.29, "Hall_density_per_atom": 0.423, "Hall_mobility_for_each_nm_of_path_cm2_V_s": 1.64}, "LAK": {"sign": "as of holes", "Hall_density_1e22_per_cm3": 2.35, "Hall_density_per_atom": 0.434, "Hall_mobility_for_each_nm_of_path_cm2_V_s": 1.48}, "HSE06": {"sign": "as of holes", "Hall_density_1e22_per_cm3": 2.49, "Hall_density_per_atom": 0.461, "Hall_mobility_for_each_nm_of_path_cm2_V_s": 1.42}, "r²SCAN with spin–orbit coupling": {"sign": "as of holes", "Hall_density_1e22_per_cm3": 2.06, "Hall_density_per_atom": 0.38, "Hall_mobility_for_each_nm_of_path_cm2_V_s": 1.67}}, "by_band_in_r²SCAN_for_equal_paths": {"about": "The bands near the Fermi level, upwards in energy, but for those with next to no part. Two that a screw axis sticks together on a face of the zone count as one.", "bands": [{"percent_of_the_conductivity": 11.7, "part_of_the_mean_Hall_coefficient_1e-10_m3_C": 1.94}, {"percent_of_the_conductivity": 17.1, "part_of_the_mean_Hall_coefficient_1e-10_m3_C": 0.881}, {"percent_of_the_conductivity": 22.2, "part_of_the_mean_Hall_coefficient_1e-10_m3_C": 0.182}, {"percent_of_the_conductivity": 38.2, "part_of_the_mean_Hall_coefficient_1e-10_m3_C": 1.69}, {"percent_of_the_conductivity": 10.8, "part_of_the_mean_Hall_coefficient_1e-10_m3_C": -1.65}]}, "magnetoresistance": {"about": "The rise of the resistivity in a field, in % and to no finer than 0.001, for equal paths. It depends only on the field times the path. A mean is over fields and currents along x, y and z. These values have no lab check.", "transverse_mean": {"r²SCAN": {"100 T nm": 3.4, "1000 T nm": 69.0}, "PBEsol": {"100 T nm": 4.9, "1000 T nm": 83.0}, "LAK": {"100 T nm": 3.4, "1000 T nm": 68.0}, "HSE06": {"100 T nm": 3.6, "1000 T nm": 70.0}, "r²SCAN with spin–orbit coupling": {"100 T nm": 4.7, "1000 T nm": 96.0}}, "longitudinal_mean": {"r²SCAN": {"100 T nm": 1.5, "1000 T nm": 19.0}, "PBEsol": {"100 T nm": 2.2, "1000 T nm": 24.0}, "LAK": {"100 T nm": 1.4, "1000 T nm": 19.0}, "HSE06": {"100 T nm": 1.5, "1000 T nm": 20.0}, "r²SCAN with spin–orbit coupling": {"100 T nm": 1.4, "1000 T nm": 15.0}}, "in_r²SCAN_at_100_T_nm": {"field along x": {"current along x": 1.5, "current along y": 3.9, "current along z": 1.1}, "field along y": {"current along x": 5.6, "current along y": 2.2, "current along z": 2.3}, "field along z": {"current along x": 3.5, "current along y": 4.0, "current along z": 0.64}}}, "Fermi_surface": {"r²SCAN": {"rho_lambda_1e-16_ohm_m2": {"along a": 19.4, "along b": 32.1, "along c": 12.0, "mean": 18.1}, "mean_speed_1e5_m_s": 8.44, "ballistic_conductance_1e15_S_m2": {"(001)": 0.521, "(100)": 0.391, "(010)": 0.271, "(110)": 0.382, "(101)": 0.502, "(011)": 0.516, "(111)": 0.496}}, "PBEsol": {"rho_lambda_1e-16_ohm_m2": {"along a": 17.7, "along b": 28.0, "along c": 11.3, "mean": 16.6}, "mean_speed_1e5_m_s": 8.11, "ballistic_conductance_1e15_S_m2": {"(001)": 0.557, "(100)": 0.424, "(010)": 0.306, "(110)": 0.418, "(101)": 0.54, "(011)": 0.552, "(111)": 0.535}}, "LAK": {"rho_lambda_1e-16_ohm_m2": {"along a": 19.0, "along b": 32.0, "along c": 12.0, "mean": 18.0}, "mean_speed_1e5_m_s": 8.51, "ballistic_conductance_1e15_S_m2": {"(001)": 0.523, "(100)": 0.397, "(010)": 0.272, "(110)": 0.386, "(101)": 0.504, "(011)": 0.517, "(111)": 0.498}}, "HSE06": {"rho_lambda_1e-16_ohm_m2": {"along a": 18.5, "along b": 32.4, "along c": 11.7, "mean": 17.6}, "mean_speed_1e5_m_s": 9.09, "ballistic_conductance_1e15_S_m2": {"(001)": 0.535, "(100)": 0.407, "(010)": 0.273, "(110)": 0.395, "(101)": 0.516, "(011)": 0.529, "(111)": 0.51}}, "r²SCAN with spin–orbit coupling": {"rho_lambda_1e-16_ohm_m2": {"along a": 19.5, "along b": 32.5, "along c": 12.0, "mean": 18.1}, "mean_speed_1e5_m_s": 8.41, "ballistic_conductance_1e15_S_m2": {"(001)": 0.52, "(100)": 0.388, "(010)": 0.266, "(110)": 0.379, "(101)": 0.5, "(011)": 0.515, "(111)": 0.495}}}, "at_0_K": {"Hall_coefficient_1e-10_m3_C": {"r²SCAN": {"equal_mean_free_paths": {"field along a": 0.961, "field along b": -1.93, "field along c": 8.69, "mean": 2.57}, "equal_relaxation_times": {"field along a": 1.55, "field along b": -0.276, "field along c": 8.41, "mean": 3.23}}}, "largest_change_of_a_component_with_finer_meshes_and_sheets_in_r²SCAN": {"equal_mean_free_paths": {"1e-10_m3_C": 0.014, "percent_of_the_largest_component": 0.2}, "equal_relaxation_times": {"1e-10_m3_C": 0.014, "percent_of_the_largest_component": 0.2}}}, "copper_calculated_likewise": {"Hall_coefficient_at_295_K_1e-10_m3_C": {"with_the_phonons'_scattering": {"r²SCAN": -0.399, "PBEsol": -0.389, "RPBE": -0.477}, "equal_mean_free_paths": {"r²SCAN": -0.357, "PBEsol": -0.358, "LAK": -0.35, "HSE06": -0.375}, "equal_relaxation_times": {"r²SCAN": -0.452, "PBEsol": -0.453, "LAK": -0.444, "HSE06": -0.472}}, "transverse_magnetoresistance_at_100_T_nm_percent": {"r²SCAN": 0.027, "PBEsol": 0.027, "LAK": 0.027, "HSE06": 0.028}}, "structure_in_r²SCAN": {"conventional_cell": {"lengths_A": [6.7189, 16.1746, 4.0794], "angles_deg": [90.0, 90.0, 90.0]}, "primitive_vectors_A": [[6.7189, 0.0, 0.0], [0.0, 16.1746, 0.0], [0.0, 0.0, 4.0794]], "fractional_sites": [["Mg", 0.1768, 0.0774, 0.0], ["Mg", 0.8232, 0.9226, 0.0], ["Mg", 0.3232, 0.5774, 0.0], ["Mg", 0.6768, 0.4226, 0.0], ["Mg", 0.1998, 0.78, 0.0], ["Mg", 0.8002, 0.22, 0.0], ["Mg", 0.3002, 0.28, 0.0], ["Mg", 0.6998, 0.72, 0.0], ["Ga", 0.0998, 0.4331, 0.0], ["Ga", 0.9002, 0.5669, 0.0], ["Ga", 0.4002, 0.9331, 0.0], ["Ga", 0.5998, 0.0669, 0.0], ["Ga", 0.026, 0.6586, 0.5], ["Ga", 0.974, 0.3414, 0.5], ["Ga", 0.474, 0.1586, 0.5], ["Ga", 0.526, 0.8414, 0.5], ["Ga", 0.0939, 0.1902, 0.5], ["Ga", 0.9061, 0.8098, 0.5], ["Ga", 0.4061, 0.6902, 0.5], ["Ga", 0.5939, 0.3098, 0.5], ["Ga", 0.1424, 0.9373, 0.5], ["Ga", 0.8576, 0.0627, 0.5], ["Ga", 0.3576, 0.4373, 0.5], ["Ga", 0.6424, 0.5627, 0.5]]}, "notes_on_the_results": {"doubts": ["In r²SCAN its ρλ differs 2.7-fold between directions, so a polycrystal's Hall coefficient can lie far from this mean."]}, "run_times": ["r²SCAN relaxation of the crystal, with a search for lower electronic states, in our DFT code (24 atoms): 643 s on 32 vCPUs (Intel Xeon).", "r²SCAN Fermi sheets at 295 K, with their orbits in a magnetic field, in our DFT code, in which at least one calculation stopped for want of memory: 137 s on 16 vCPUs (AMD EPYC).", "r²SCAN Fermi sheets at 295 K, with their orbits in a magnetic field, in our DFT code (24 atoms): 222 s on 16 vCPUs (Intel Xeon).", "r²SCAN Fermi sheets at 0 K, with their orbits in a magnetic field, in our DFT code, 2 runs (24 atoms): 57 to 232 s each on 16 vCPUs (AMD EPYC, Intel Xeon).", "PBEsol Fermi sheets at 295 K, with their orbits in a magnetic field, in our DFT code, in which at least one calculation stopped for want of memory: 572 s on 16 vCPUs (Intel Xeon).", "PBEsol Fermi sheets at 295 K, with their orbits in a magnetic field, in our DFT code (24 atoms): 329 s on 16 vCPUs (Intel Xeon).", "LAK Fermi sheets at 295 K, with their orbits in a magnetic field, in our DFT code, in which at least one calculation stopped for want of memory: 332 s on 16 vCPUs (Intel Xeon).", "LAK Fermi sheets at 295 K, with their orbits in a magnetic field, in our DFT code (24 atoms): 290 s on 16 vCPUs (Intel Xeon).", "HSE06 Fermi sheets at 295 K, with their orbits in a magnetic field, in our DFT code, in which at least one calculation stopped for want of memory: 634 s on 16 vCPUs (Intel Xeon).", "HSE06 Fermi sheets at 295 K, with their orbits in a magnetic field, in our DFT code (24 atoms): 197 s on 16 vCPUs (Intel Xeon).", "r²SCAN with spin–orbit coupling Fermi sheets at 295 K, with their orbits in a magnetic field, in our DFT code, in which at least one calculation stopped for want of memory: 722 s on 16 vCPUs (Intel Xeon).", "r²SCAN with spin–orbit coupling Fermi sheets at 295 K, with their orbits in a magnetic field, in our DFT code (24 atoms): 363 s on 16 vCPUs (Intel Xeon).", "r²SCAN Fermi sheets at 295 K, for the sum over their triangles, in our DFT code (24 atoms): 62 s on 16 vCPUs (AMD EPYC).", "PBEsol Fermi sheets at 295 K, for the sum over their triangles, in our DFT code (24 atoms): 64 s on 16 vCPUs (AMD EPYC).", "LAK Fermi sheets at 295 K, for the sum over their triangles, in our DFT code (24 atoms): 92 s on 16 vCPUs (AMD EPYC).", "HSE06 Fermi sheets at 295 K, for the sum over their triangles, in our DFT code (24 atoms): 333 s on 16 vCPUs (Intel Xeon).", "r²SCAN with spin–orbit coupling Fermi sheets at 295 K, for the sum over their triangles, in our DFT code, in which at least one calculation stopped for want of memory: 216 s on 16 vCPUs (AMD EPYC).", "r²SCAN with spin–orbit coupling Fermi sheets at 295 K, for the sum over their triangles, in our DFT code (24 atoms): 125 s on 32 vCPUs (AMD EPYC)."]}